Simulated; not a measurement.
{"formula": "Y3ScO6", "space_group": "R-3", "property": "point defect", "of": {"defect": "interstitial O"}, "method": {"name": "HSE06 supercell at one k-point, with the atoms relaxed from where r²SCAN left them after a search in PBEsol, and corrected for its size, with r²SCAN's changes of energy in a larger supercell of 180 atoms", "program": "VASP 6.6.1, with our DFT code for the band gap and the permittivities, and pydefect 0.10.1 for the correction", "known_error": "This sort of defect wasn't checked systematically, but donors' levels deeper than 0.1 eV were 0.3 eV from measured ones on average, and anion vacancies' 0.5 eV; those tests had no larger supercell and no relaxation in the hybrid."}, "notes": ["Charges from +2 to −2 were calculated, in a supercell of 80 atoms whose images lie 11.0 Å apart. There, at one mean-value k-point, away from Γ, VASP relaxed 31 defect structures with PBEsol, and then, with r²SCAN, the best at each charge that the defect held. A relaxation stops, often at its first step in the second functional, once it is predicted to gain under 4 meV more in the first or 8 meV in the second, and that gain is counted. One that runs out of steps may have up to 50 meV left. The size correction (after Kumagai and Oba) uses a static permittivity of 12.2 to 13.6 by axis.", "Each charge's spin was chosen in PBEsol, at a k-point that splits degenerate levels, so a higher one may be the true one. Only its likeliest places were calculated, so a lower one may have been missed. Only the nearest neighbours are listed, so longer bonds may be left out.", "The remaining notes are on the crystal's structure and ground state.", "The gap in r²SCAN is typically 20 to 30% too narrow, by our tests."], "caution": "Some of these results are doubtful; see the notes after them.", "structure": {"cell": {"a": 9.444, "c": 10.956}, "sites": [["Y", "18f", 0.0412, 0.267, 0.2058], ["Sc", "3a", 0, 0, 0], ["Sc", "3b", 0, 0, 0.5], ["O", "18f", 0.0278, 0.1856, 0.8797], ["O", "18f", 0.0274, 0.2092, 0.4033]], "relaxed_in": "r²SCAN", "starting_structure": "a calculated one from the Materials Cloud three-dimensional crystals database, as copied in the data set Massive Atomic Diversity"}, "values": {"host_band_gap_eV": 6.19, "stable_charges": [2, 1, 0, -2], "transition_levels": [{"charges": "+2/+1", "above_valence_band_eV": 0.16, "below_conduction_band_eV": 6.03}, {"charges": "+1/0", "above_valence_band_eV": 0.85, "below_conduction_band_eV": 5.34}, {"charges": "0/-2", "above_valence_band_eV": 2.53, "below_conduction_band_eV": 3.66}], "capture_of_a_carrier": {"charge_before": 1, "captures": "electron", "zero_phonon_line_eV": 5.34, "relaxation_energy_eV": null, "mean_phonon_energy_meV": null, "huang_rhys_factor": null, "classical_barrier_to_nonradiative_capture_eV": null, "emission_peak_if_radiative_eV": null, "emission_width_at_300_K_eV": null}}, "ground_state": {"method": "r²SCAN", "program": "our DFT code", "energy_above_hull_meV_per_atom": 0, "magnetic_order": "none"}, "notes_on_the_results": {"notes": ["VASP then relaxed the perfect cell and five of the defect's structures in HSE06, on the same lattice. The perfect cell's atoms moved by up to 0.01 Å, which gained 0.01 eV, and the defect's structures were given the same moves beforehand. The valence-band top is the perfect cell's highest level, moved by r²SCAN's step from its k-point to the true top. The gap of 6.19 eV is HSE06's by our DFT code on r²SCAN's structure, less the 0.03 eV by which relaxing narrowed it at the cell's k-point.", "With r²SCAN, VASP also relaxed the states that are stable or nearly so in a larger supercell, of 180 atoms whose images lie 14.5 Å apart, and corrected them likewise. That changed their energies by −0.18 eV at +2, −0.04 eV at +1, −0.01 eV at 0, +0.03 eV at −1 and +0.06 eV at −2. HSE06 wasn't run in that cell, and its energies at those charges are given the same changes.", "At a charge of +2 the larger supercell lowered the energy by 0.14 eV against the nearest other charges', so the first one was relaxed again with r²SCAN, from HSE06's structure. It ended 0.14 eV lower than before, in much the same form as the larger cell's. HSE06's own relaxation has already reached that form, so its energy at that charge is given a change of −0.04 eV instead.", "As the Fermi level rises through the gap, the defect's charge goes from +2 to +1, then 0, then −2. (+2/+1) lies 0.16 eV above the valence-band top and 6.03 eV below the conduction-band bottom. (+1/0) lies 0.85 eV above the valence-band top and 5.34 eV below the conduction-band bottom. (0/−2) lies 2.53 eV above the valence-band top and 3.66 eV below the conduction-band bottom. It takes more than one electron at once (negative U), and there the charge −1 lies 0.65 eV higher.", "Counting from the valence-band top, the study from r²SCAN's energies, in HSE06's gap of 6.22 eV on r²SCAN's structure, has (+1/0) at 0.89 eV; (0/−2) at 2.43 eV. That study's figures are by VASP.", "At a charge of −2, it has 1 Sc at 2.06 Å and 3 Y at 2.25 Å. At a charge of 0, it has 1 O at 1.46 Å. At a charge of +1, with one unpaired electron and 84% of the atoms' spin on two O, it has 1 O at 1.33 Å. At a charge of +2, it has 2 O at 1.42 to 1.46 Å, and one O atom has moved 0.7 Å towards it.", "The defect's own relaxation in HSE06 gained 0.57 eV at +2, 0.05 eV at +1, 0.04 eV at 0, 0.01 eV at −1 and 0.00 eV at −2.", "At a charge of +1 the defect can capture an electron from the conduction-band bottom, which frees 5.34 eV. The energy that the atoms then give to phonons is too sensitive to the small forces that were left on the initial structure, so it isn't given, and nor is what follows from it. Any error in HSE06's gap passes into these energies. In our one test, HSE06 put the emission of C in GaN 0.6 eV too low.", "That near the valence-band top, and at so high a charge, (+2/+1) may not lie in the gap at all, given the error of the correction for the cell's size.", "In the study in r²SCAN, the last hole at a charge of +2 is bound hardly more deeply, if at all, than one that traps itself in the perfect crystal, which gains 0.48 eV with its self-interaction avoided. So it may belong or pass to the host, and that charge may not be stable. HSE06 often makes so wide a gap too narrow, by a few tenths of an eV or, in the widest, by over 2 eV, so levels may lie further from one edge or both than is given, and one just inside the true gap may be missed."]}, "run_times": {"this_property": ["Our DFT code, r²SCAN single point (20 atoms, 54 k-points): 10 s on 4 vCPUs (Intel Xeon 6975P-C).", "Our DFT code, HSE06 single point with band energies (20 atoms, 3×3×3 k-mesh, bands at 6 k-points): 87 s on 16 vCPUs (AMD EPYC).", "Our DFT code, r²SCAN single point with band energies (20 atoms, 81 k-points, bands at 4 k-points): 8 s on 4 vCPUs (AMD EPYC 9R45).", "Our DFT code, r²SCAN DFPT Γ-point phonons, permittivity and Born charges with their ground state (20 atoms, 54 k-points, further k-points of its own for the field's response): 1.7 min on 16 vCPUs (Intel Xeon).", "pydefect, finite-size charge corrections, 36 runs: 2 to 4 s each on 4 vCPUs, summing to 93 s.", "Its runs, timed or not, include those on the perfect crystal, and the semilocal search for the defect's structures."]}}